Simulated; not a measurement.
{"step": "SiI3OCH(CH3)2* → SiI2OCH(CH3)2* + I*", "face": "C49-TiSi₂(021)", "about": "Part of a network of reactions for the thermal atomic layer deposition of TiSi2 on itself. The slab was cut from the crystal at rev-vdW-DF2's lattice (a = 3.537, b = 13.585, c = 3.572 Å), and is 8.6 Å thick, with its lowest 56% of atoms held and Si outermost. In rev-vdW-DF2 it had the lowest surface energy, by only 0.1%, of 34 endings of 9 low-index faces that aren't polar, each in its smallest cell, at chemical potentials midway between those of the film's equilibria with its two neighbouring solids. In rev-vdW-DF2's tests of this slab with Cl, CO and an adatom, a finer k-mesh than the energies' moved an energy of adsorption by up to 0.010 eV (0.7%), a wider cell (where the site was the same) by 0.01 eV (0.8%), and more held layers by 0.04 eV (3.3%), where the percentages are of those energies' mean size. By rev-vdW-DF2's static energies this ending would take up more Si even at the film's Si-poor limit, so a lone fragment here binds to a face that would probably be partly covered. The solid TiSi2 of a cycle's reactions is the usual form, against which this one's static energy is -0.015 eV an atom in rev-vdW-DF2. The film is taken to be this form of the crystal, though it may grow in another, or be amorphous.", "method": "Plane-wave PAW DFT in our DFT code. rev-vdW-DF2 made the structures and vibrations, from starts that learned potentials proposed, and r²SCAN+rVV10, optB88-vdW and RPBE are single points on those structures. optB88-vdW is close kin to rev-vdW-DF2, so their agreement shows little, and RPBE has no dispersion, so it binds large fragments too weakly. A star marks what is adsorbed. Each fragment is alone in its cell on a clean face, where a film that grows is crowded and rough. Energies are electronic, with no zero-point energy unless they say so. The slab is Ti30Si60, with its lowest 50 atoms held, in a cell of 1.36 nm² by 27.5 Å, with a dipole correction. Its k-mesh is 2×2 shifted for structures and 3×3 for energies, which are extrapolated from a Gaussian smearing of 0.2 eV. Each energy had a search for lower electronic states. rev-vdW-DF2's also tested for a magnet, and the other methods have spin only where it found one. Wavenumbers are with the slab held still, so by the reduced mass the stretch of a bond to one of its atoms is too low, by up to about half where that atom is much the lighter. Reactants and products are each at their lowest found, and apart, from runs that aren't among those timed here. For a metal complex that any cycle doses, a whole silane, H2, O2, O3 and N2O, that is only among the forms in which it lands from the gas. Free molecules and solids were relaxed in rev-vdW-DF2 too, in cells and meshes of their own, and each method has one cutoff for them and the slab. Atoms count as bonded within 1.22 times the sum of their covalent radii plus 0.1 Å, and hollows of different stacking aren't told apart.", "search": "The learned potential PET-MAD began 18 scans and 40 guesses with the bonds half made, and refined the lowest, which it also tried at 24 other places. Another learned potential climbed from 32 copies of the lowest tops. DFT tried 4 of the lowest paths, and a lower one may exist. Moves between sites and conformers are taken to be faster than the step. One calculator jumped between all these structures, which is the likely cause of any warning on its trajectory's energy.", "known_errors": ["Against 15 barriers of small molecules on Ru, Rh, Ir and NiAl, derived from measurements (three are those of functionals that match molecular beams, one of them RPBE), the mean absolute error was 0.41 eV (46% of the mean size) in rev-vdW-DF2, 0.50 (55%) in r²SCAN+rVV10, 0.35 (39%) in optB88-vdW and 0.16 (18%) in RPBE. On average rev-vdW-DF2 put the 7 from the gas 0.56 eV (77%) too low, the 5 splittings on the surface 0.29 eV (31%) too low and the 3 recombinations 0.28 eV (22%) too high. In rev-vdW-DF2, 29 differences between them of over 0.2 eV (0.87 on average) were 58% off, and 86% had the right sign. So rev-vdW-DF2 missed our pass mark (0.2 eV and 25%, with differences under 50% off and 85% right in sign). RPBE met it. Trends between faces are barely tested. No measured case had a halogen, a precursor or a large ligand, or was on Mo or a silicide.", "A random 162 steps were searched again on PET-MAD alone, about three times as hard and from another seed. In rev-vdW-DF2 its top was over 0.1 eV lower (about 14% of a typical barrier) in 24, and that much higher in 11. Only 10 of the lower ones were converged saddles that lead to the products, and those were at most 0.5 eV lower.", "As a test of the program alone, VASP made r²SCAN+rVV10 single points on the same structures for 1099 steps of smaller fragments without spin. Its barriers differed from our DFT code's by a mean 0.004 eV (0.6% of their mean size), and by at most 0.03."], "outcome": "The top is a saddle that was converged on DFT's forces, with a negative curvature along its mode. DFT relaxations from its two sides gave the structures before and after it. Those could stop at 0.05 eV/Å, so either may be a shelf and no true minimum.", "top_above_the_reactants_eV": {"rev-vdW-DF2": 0.01, "r²SCAN+rVV10": 0.08, "optB88-vdW": 0.02, "RPBE": 0.07, "range": "0.07 eV, of values near zero (0.07 eV without RPBE)"}, "top_above_the_free_molecule_eV": {"rev-vdW-DF2": -0.79, "r²SCAN+rVV10": -0.62, "optB88-vdW": -0.9, "RPBE": 0.52, "range": "1.42 eV, 201% of their mean size (0.28 eV without RPBE)", "signs": "differ, but only by RPBE's"}, "reaction_energy_eV": {"rev-vdW-DF2": -1.43, "r²SCAN+rVV10": -1.68, "optB88-vdW": -1.41, "RPBE": -1.08, "range": "0.60 eV, 43% of their mean size (0.27 eV without RPBE)", "signs": "agree"}, "rates": {"about": "By transition-state theory, at kT/h over the highest in free energy of the top and the two sides, with no tunnelling, diffusion or count of equivalent paths. Where two fragments meet, a constant is per site, and is to be multiplied by both coverages. The adsorbate's atoms vibrate harmonically on a rigid slab, with imaginary modes and those under 50 cm⁻¹ raised to that, which understates the entropy of what is loosely bound.", "°C": [200, 300, 400], "forward": {"rev-vdW-DF2_zero_point_change_to_the_top_eV": -0.01, "rev-vdW-DF2_prefactor_over_the_top_at_300_°C_per_s": "2.5e+12", "log10_rate_constant_per_s": {"rev-vdW-DF2": [12.4, 12.4, 12.4], "r²SCAN+rVV10": [11.7, 11.9, 12.0], "optB88-vdW": [12.3, 12.3, 12.4], "RPBE": [11.8, 11.9, 12.0], "range": [0.7, 0.5, 0.4], "range_without_RPBE": [0.7, 0.5, 0.4]}}, "backward": {"rev-vdW-DF2_zero_point_change_to_the_top_eV": -0.02, "rev-vdW-DF2_prefactor_over_the_top_at_300_°C_per_s": "4.4e+12", "log10_rate_constant_per_s": {"rev-vdW-DF2": [-2.6, 0.1, 2.0], "r²SCAN+rVV10": [-5.8, -2.6, -0.3], "optB88-vdW": [-2.4, 0.3, 2.1], "RPBE": [0.5, 2.7, 4.2], "range": [6.3, 5.3, 4.5], "range_without_RPBE": [3.4, 2.9, 2.4]}}, "from_the_gas": {"about": "Of an ideal gas that is trapped at every collision, and then either leaves or takes this step, on 15 sites a nm².", "collisions_per_site_and_s_at_10_Pa": [3700.0, 3400.0, 3100.0], "log10_chance_per_collision": {"rev-vdW-DF2": [0.0, 0.0, -0.2], "r²SCAN+rVV10": [-0.1, -0.6, -1.2], "optB88-vdW": [0.0, 0.0, 0.0], "RPBE": [-11.6, -10.5, -9.7], "range": [11.6, 10.5, 9.7], "range_without_RPBE": [0.1, 0.6, 1.2]}}}, "in_rev-vdW-DF2": {"apart": {"SiI3OCH(CH3)2*": "I to 1 Si and 1 Ti", "SiI2OCH(CH3)2*": "Si to 1 Si", "I*": "I to 1 Si and 1 Ti"}, "along_the_path": {"before": {"eV_against_the_top_on_the_structures_mesh": -0.02, "parting_Si12–I14_Å": 2.63, "bonded": "I to 1 Si and 1 Ti"}, "top": {"eV_against_the_top_on_the_structures_mesh": 0.0, "parting_Si12–I14_Å": 2.8, "bonded": "I to 1 Si; I to 1 Si and 1 Ti"}, "after": {"eV_against_the_top_on_the_structures_mesh": -1.24, "parting_Si12–I14_Å": 4.24, "bonded": "Si to 1 Si; I to 1 Si and 1 Ti"}}, "at_the_top": {"bonds_to_the_slab_Å": {"I13–Si(s)": [2.95], "I14–Si(s)": [2.75], "I14–Ti(s)": [2.92]}, "own_bonds_Å": {"C1–C5": 1.52, "C5–C7": 1.52, "C5–O11": 1.46, "O11–Si12": 1.64, "Si12–I13": 2.64, "Si12–I14": 2.8, "Si12–I15": 2.52}, "bader_charge_e": -0.34, "bader_charges_e": {"C1": 0.03, "C5": 0.45, "C7": 0.02, "O11": -1.35, "Si12": 1.5, "I13": -0.35, "I14": -0.25, "I15": -0.43}, "work_function_eV": {"clean": 4.95, "with_it": 4.8}, "d_band_centre_of_the_bonded_atoms_when_clean_eV": 1.01, "largest_move_of_a_slab_atom_Å": 0.24, "wavenumbers_cm-1": "14i 18 22 32 34 47 52 60 66 71 75 94 104 132 206 226 269 274 334 366 419 447 669 867 907 916 959 1079 1126 1157 1321 1322 1351 1366 1424 1425 1438 1447 2925 2936 2942 3003 3011 3020 3021", "structure_Å": "C1 0.00 0.00 3.27; H2 0.00 0.93 3.86; H3 0.25 0.25 2.23; H4 -1.01 -0.43 3.30; C5 1.02 -0.97 3.84; H6 0.77 -1.20 4.89; C7 2.45 -0.45 3.75; H8 2.53 0.50 4.29; H9 3.16 -1.16 4.20; H10 2.73 -0.28 2.70; O11 0.90 -2.22 3.10; Si12 1.24 -3.77 3.49; I13 3.77 -4.20 2.86; I14 -0.13 -5.51 1.78; I15 1.17 -4.04 6.00; Si(s) 3.07 -4.65 0.03; Ti(s) 0.62 -4.73 -0.93; Si(s) -1.21 -6.82 -0.38"}}, "notes": ["SiI3OCH(CH3)2* is taken as it lands from the gas, with no full bond from its Si to the slab. A form with one may be much lower, and may be the one in which it lands on another face.", "In RPBE the reactant lies above the free molecule at this structure, so that method's rates here mean little."], "run_times": ["a search for a fragment's poses with the learned potential PET-MAD (105 atoms): 702 s on 16 vCPUs (AMD EPYC).", "a search for a step's saddles with the learned potential PET-MAD (105 atoms): 1,324 s on 16 vCPUs (AMD EPYC).", "rev-vdW-DF2 search for a saddle and its ends in our DFT code, with the learned potential PET-MAD choosing the steps, 2 runs (105 atoms): 1,324 to 1,464 s each on 16 vCPUs (AMD EPYC, Intel Xeon).", "rev-vdW-DF2 relaxation of a slab in our DFT code (90 atoms): 52 s on 16 vCPUs (Intel Xeon).", "rev-vdW-DF2 single point on a slab in our DFT code, with a search for lower electronic states, 3 runs (90 to 105 atoms): 22 to 459 s each on 16 vCPUs (AMD EPYC).", "r²SCAN+rVV10 single point on a slab in our DFT code, with a search for lower electronic states, 2 runs (90 to 105 atoms): 124 to 299 s each on 16 vCPUs (AMD EPYC).", "optB88-vdW single point on a slab in our DFT code, with a search for lower electronic states, 2 runs (90 to 105 atoms): 68 to 92 s each on 16 vCPUs (AMD EPYC, Intel Xeon).", "RPBE single point on a slab in our DFT code, with a search for lower electronic states, 2 runs (90 to 105 atoms): 38 to 213 s each on 16 vCPUs (AMD EPYC, Intel Xeon).", "searches for saddles and their ends with a learned potential, and not DFT (105 atoms): 29 s on one shared H100.", "rev-vdW-DF2 force constants of an adsorbate by finite differences in our DFT code, 3 runs (105 atoms): 651 to 987 s each on 16 vCPUs (AMD EPYC, Intel Xeon)."]}